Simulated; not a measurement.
{"formula": "BaSrNi2P2", "space_group": "P-3m1", "property": "optical response and colour of a metal", "method": {"name": "r²SCAN", "program": "dft", "known_error": "In our tests on 21 metals, its reflectance near 633 nm missed the measured one by 4 percentage points in the median, but by 19 to 28 in copper, TiN and AuAl₂, and in an earlier test by 38 in VN."}, "notes": ["The spectrum is that of independent particles, without local fields or spin–orbit coupling. The free electrons' damping isn't calculated, but taken as 0.1 eV. The transitions between bands are smeared by 0.1 eV, and their lifetimes, which would smooth peaks and dips, are left out.", "A reflectance is a flat surface's at normal incidence, and the colour is that of its mirror reflection in daylight. They and ε are means over polarisations. The film is free-standing and has that mean ε, and the sunlight is AM1.5G. The sphere is far smaller than the wavelength, and a value for a range is a mean over photon energy. The dip is the lowest clear local minimum from 390 to 750 nm, and its place is only rough.", "These are the figures of the magnetic order that is given, and can change much with that order. The plasma energy and colour can be far off if the moments are false.", "The lowest plasmon is taken as the first energy at which ε₁ rises through zero with an ε₂ under 2, or under 5 if that zero is sharp. The strongest peak of energy loss can lie far higher."], "caution": "The crystal's structure or ground state is in some doubt; see the notes after the results.", "values": {"unscreened_plasma_energy_of_free_electrons_eV": 4.18, "least_unscreened_plasma_energy_over_polarisations_eV": 0.86, "polarisation_of_plasmon_and_onset": "across c", "lowest_plasmon_eV": 2.71, "interband_onset_eV": null, "width_of_clear_window_above_plasmon_eV": 0.0, "reflectance_percent": {"450 nm": 25, "550 nm": 51, "633 nm": 52, "650 nm": 51}, "permittivity_at_633_nm": {"ε1": -1.0, "ε2": 9.3}, "dip_in_reflectance": {"wavelength_nm": 390, "reflectance_percent": 20}, "interband_ε2": {"0.5 eV": 8.6, "0.75 eV": 30, "1 eV": 15, "1.25 eV": 7.1, "1.5 eV": 7.6, "2 eV": 8.5, "3 eV": 4.3, "5 eV": 5.8}, "plasmonic_quality_−ε1/ε2_at_633_nm": 0.11, "colour_CIELAB": {"L*": 76, "a*": -6, "b*": 26, "C*": 27}, "sunlight_absorbed_by_an_opaque_piece_percent": 49, "daylight_through_a_10_nm_film_percent": 51, "width_of_hyperbolic_range_eV": 0.57, "absorption_of_a_small_sphere_in_water_um2_per_um3": {"400 to 700 nm": 31, "700 to 1350 nm": 7.5}, "mean_interband_ε2_from_800_to_2500_nm": 14}, "structure": {"cell": {"a": 3.937, "c": 9.345}, "sites": [["Ba", "1a", 0, 0, 0], ["Sr", "1b", 0, 0, 0.5], ["Ni", "2d", "1/3", "2/3", 0.2588], ["P", "2d", "1/3", "2/3", 0.7382]], "relaxed_in": "r²SCAN", "starting_structure": "a calculated one from the Alexandria database"}, "ground_state": {"method": "r²SCAN", "program": "dft", "energy_above_hull_meV_per_atom": 109, "magnetic_order": "ferromagnetic", "kind_of_order_is_decided_in_this_method": false}, "notes_on_the_results": {"notes": ["The free electrons' plasma energy is 4.18 eV (5.1 across c and 0.9 along c). The plasmon is given for light polarised across c, where the crystal conducts best. With the transitions between bands, the lowest plasmon lies at 2.71 eV, where that polarisation's ε₁ rises through zero and ε₂, with the free electrons' part, is 2.6. With such a loss a zero counts only if its width is under a fifth of its energy, and this one's width is 0.51 eV. By axis, the lowest plasmons are: 2.71 eV across c and none under 8 eV (a zero at 0.21 eV is too damped) along c.", "Up to 8 eV, the mean ε₂ of the transitions between bands has local peaks of 31 at 0.8 eV, 9.8 at 1.8 eV and 6.5 at 4.0 eV. For light polarised across c, the ε₂ of the transitions between bands is already over 1 at 0.3 eV, the lowest energy that is looked at, so no onset is given. It is over 1 at the plasmon, so no clear window, in which it would stay under 1, opens there.", "At 633 nm, by axis, ε is −6.3 + 8.9i across c and 9.6 + 10i along c. Depending on the polarisation, it reflects 60% across c and 37% along c, a contrast of 23 points.", "Between 0.5 and 5 eV, a small sphere of it in water absorbs with its most prominent peak at 2.44 eV, where its cross-section for each volume is 51 μm² per μm³ and ε is −2.5 + 3.5i for the polarisation that absorbs most. The sphere's plasmon needs ε₁ near −3.5 and a small ε₂.", "From 0.90 eV to 1.47 eV the crystal is hyperbolic: ε₁ is negative for one polarisation and positive for another, and in both larger in size than ε₂. The loss matters least at 1.24 eV, where ε is −18 + 9.6i across c and 12 + 5.2i along c. Its lower end is set by the negative ε₁, and just beyond it ε is −37 + 38i across c. Its upper end is set by the negative ε₁, and just beyond it ε is −8.2 + 8.3i across c.", "The remaining notes are on the crystal's structure and ground state.", "The magnetic order is undecided, since the lowest states are too close to rank with confidence. DFT often gives a metal weak moments that the real one lacks, so this one's may not be real."]}, "run_times": {"this_property": ["r²SCAN single point with independent-particle optics (6 atoms, 882 k-points, 91 bands, k·p interpolation between the k-points, spin-polarised): 4.0 min on 4 vCPUs (Intel Xeon)."]}}